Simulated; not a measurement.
{"formula": "Y2PdPt3Ge4", "space_group": "P-4m2", "property": "optical response and colour of a metal", "method": {"name": "r²SCAN", "program": "dft", "known_error": "In our tests on 21 metals, its reflectance near 633 nm missed the measured one by 4 percentage points in the median, but by 19 to 28 in copper, TiN and AuAl₂, and in an earlier test by 38 in VN."}, "notes": ["The spectrum is that of independent particles, without local fields or spin–orbit coupling. The free electrons' damping isn't calculated, but taken as 0.1 eV. The transitions between bands are smeared by 0.1 eV, and their lifetimes, which would smooth peaks and dips, are left out.", "A reflectance is a flat surface's at normal incidence, and the colour is that of its mirror reflection in daylight. They and ε are means over polarisations. The film is free-standing and has that mean ε, and the sunlight is AM1.5G. The sphere is far smaller than the wavelength, and a value for a range is a mean over photon energy.", "The lowest plasmon is taken as the first energy at which ε₁ rises through zero with an ε₂ under 2, or under 5 if that zero is sharp. The strongest peak of energy loss can lie far higher. Over 8 eV ε₁ often grazes zero, so the plasmon can be many eV wide, and another zero could have counted. Its energy hasn't been tested against measurement."], "values": {"unscreened_plasma_energy_of_free_electrons_eV": 4.71, "least_unscreened_plasma_energy_over_polarisations_eV": 3.32, "polarisation_of_plasmon_and_onset": "across c", "lowest_plasmon_eV": 15.77, "interband_onset_eV": null, "reflectance_percent": {"450 nm": 40, "550 nm": 45, "633 nm": 56, "650 nm": 56}, "permittivity_at_633_nm": {"ε1": -4.9, "ε2": 14}, "interband_ε2": {"0.5 eV": 56, "0.75 eV": 40, "1 eV": 31, "1.25 eV": 23, "1.5 eV": 18, "2 eV": 13, "3 eV": 9.7, "5 eV": 7.6}, "plasmonic_quality_−ε1/ε2_at_633_nm": 0.36, "colour_CIELAB": {"L*": 74, "a*": 9, "b*": 8, "C*": 12}, "sunlight_absorbed_by_an_opaque_piece_percent": 42, "daylight_through_a_10_nm_film_percent": 40, "width_of_hyperbolic_range_eV": 0.0, "absorption_of_a_small_sphere_in_water_um2_per_um3": {"400 to 700 nm": 22, "700 to 1350 nm": 6.5}, "mean_interband_ε2_from_800_to_2500_nm": 32}, "structure": {"cell": {"a": 4.28, "c": 10.043}, "sites": [["Y", "2g", 0, 0.5, 0.2498], ["Pd", "1a", 0, 0, 0], ["Pt", "1b", 0.5, 0.5, 0], ["Pt", "2g", 0, 0.5, 0.6265], ["Ge", "1c", 0.5, 0.5, 0.5], ["Ge", "1d", 0, 0, 0.5], ["Ge", "2g", 0, 0.5, 0.8683]], "relaxed_in": "r²SCAN", "starting_structure": "a calculated one from the Alexandria database"}, "ground_state": {"method": "r²SCAN", "program": "dft", "energy_above_hull_meV_per_atom": 4, "magnetic_order": "none"}, "notes_on_the_results": {"notes": ["The free electrons' plasma energy is 4.71 eV (5.3 across c and 3.3 along c). The plasmon is given for light polarised across c, where the crystal conducts best. That polarisation's ε₁ first rises through zero at 2.30 eV, but with an ε₂ of 9.9 that is too damped to count as a plasmon. The lowest zero that is sharp, or has little loss, is the plasmon at 15.77 eV.", "For light polarised across c, the ε₂ of the transitions between bands is already over 1 at 0.3 eV, the lowest energy that is looked at, so no onset is given. A clear window, in which it stays under 1 just above the plasmon, is looked for only where the plasmon lies under 5 eV.", "At 633 nm, depending on the polarisation, it reflects 53% across c and 63% along c, a contrast of 10 points.", "Between 0.5 and 5 eV, a small sphere of it in water absorbs with its most prominent peak at 2.26 eV, where its cross-section for each volume is 25 μm² per μm³ and ε is −2.8 + 7.7i for the polarisation that absorbs most. By 5 eV that cross-section has risen further, to 54. The sphere's plasmon needs ε₁ near −3.5 and a small ε₂.", "From 4.84 eV to 6.31 eV, ε₁ is negative for one polarisation and positive for another, and that is the widest of several such stretches. But to count as hyperbolic it has to be larger in size than ε₂ in both, and no such range is 0.05 eV wide. Within that stretch it comes nearest at 5.20 eV, where ε is 1.4 + 6.4i across c and −1.3 + 7.9i along c."]}, "run_times": {"this_property": ["r²SCAN single point with independent-particle optics (10 atoms, 294 k-points, 147-point k-mesh for the optics, 162 bands, k·p interpolation between the k-points): 96 s on 4 vCPUs (AMD EPYC)."]}}